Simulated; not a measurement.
{"formula": "Nd2TeS2", "space_group": "P-3m1", "property": "quasiparticle band gap", "method": {"name": "G₀W₀ from r²SCAN, without phonons or spin–orbit coupling, but for the values that name the coupling", "program": "our DFT code", "known_error": "In our tests on six semiconductors with 4f electrons in the core, G₀W₀ from r²SCAN missed the measured optical gap by up to 0.5 eV, either way."}, "notes": ["The 4f electrons of Nd are held in the core, so this is the gap between the other bands, and any 4f level inside it is missed. There is no harder PAW file with that core, so every run has the usual one for Nd.", "Spin–orbit coupling on Te can narrow the gap by tenths of an eV or more where its p or d states form a band edge, above all a degenerate one.", "Excitons absorb light below this gap: by some tens of meV in a covalent semiconductor, by up to several tenths of an eV in an oxide, and by 1 to 4 eV where molecular ions or separate groups, such as NO₂⁻ or VO₄³⁻, hold them.", "Our DFT code gives the quasiparticle levels, and our own scripts extrapolate them in plane waves and k-points and interpolate them onto a denser mesh of k-points.", "The remaining notes are on the crystal's structure and ground state.", "Nd is calculated as trivalent, with its 4f electrons held in the core, so their moment and levels are left out. Its PAW file is pslibrary's, regenerated with an added f projector that was set by agreement with VASP.", "The ground state's values with spin–orbit coupling are our DFT code's without it, plus the changes that VASP finds in r²SCAN, since our DFT code can't add it with our PAW files that hold 4f electrons in the core."], "structure": {"cell": {"a": 4.629, "c": 7.744}, "sites": [["Nd", "2d", "1/3", "2/3", 0.2662], ["Te", "1a", 0, 0, 0], ["S", "2d", "1/3", "2/3", 0.6353]], "relaxed_in": "r²SCAN+rVV10", "starting_structure": "a measured one from the Crystallography Open Database"}, "values": {"band_gap_eV": 2.91, "gap_type": "indirect", "valence_top_at": "Γ", "conduction_bottom_at": "K", "least_direct_gap_eV": 3.34, "least_direct_gap_at": "Γ", "numerical_error_eV": 0.06, "quasiparticle_weight_at_valence_top": 0.78, "quasiparticle_weight_at_conduction_bottom": 0.8, "gap_between_the_same_states_in_r²SCAN_eV": 1.89, "gap_between_the_same_states_with_bare_exchange_eV": 8.1, "band_gap_with_spin_orbit_eV": 2.82, "least_direct_gap_with_spin_orbit_eV": 3.23}, "ground_state": {"method": "r²SCAN+rVV10", "program": "our DFT code", "energy_above_hull_meV_per_atom": 2, "band_gap_eV": 1.86, "band_gap_with_spin_orbit_eV": 1.76, "magnetic_order_without_4f_moments": "none"}, "notes_on_the_results": {"notes": ["G₀W₀ starts from r²SCAN without rVV10, whose gap on this structure is 1.89 eV.", "On 72 k-points, with the screening and the empty bands cut off at 100 eV, G₀W₀'s gap is an unconverged 2.74 eV. Extrapolating the mesh, from 24 and 72 points, changes that by +0.02 eV. Extrapolating the basis, by runs with harder PAW files and cutoffs of up to 260 eV on a coarser mesh, and by a remainder that is fitted to higher cutoffs in small cells, changes it by +0.16 eV. The numerical error is about ±0.06 eV, mostly from the basis.", "The gap with spin–orbit coupling is G₀W₀'s, less the 0.09 eV that the coupling takes from the gap in VASP's r²SCAN on this structure. That is only an estimate. The least direct gap with it is estimated in the same way. The coupling can't be added in our DFT code, since our PAW files with 4f electrons in the core are only scalar-relativistic."]}, "run_times": {"this_property": ["Our DFT code, G₀W₀@r²SCAN quasiparticle energies with their ground state, 6 runs (5 atoms): from 8 s (6 k-points, 351 bands, 100 eV screening cutoff) to 83 s (6 k-points, 1,393 bands, 260 eV screening cutoff) on 4 vCPUs (AMD EPYC), summing to 2.9 min.", "Our DFT code, r²SCAN+rVV10 single point with band energies (5 atoms, 75 k-points, bands at 10 k-points): 5 s on 4 vCPUs (AMD EPYC).", "Together these used 12 vCPU-minutes."]}}